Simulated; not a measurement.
{"formula": "Hf3Mn2Cu", "space_group": "P4/mmm", "property": "electric field gradients and quadrupole couplings", "method": {"name": "r²SCAN", "program": "dft", "known_error": "In our tests on 74 crystals, none a known magnet or with a U, 83 quadrupole couplings lay typically 10% from the measured ones, but small ones can be far off, and in four salts with nearly degenerate d orbitals Fe's Mössbauer splittings were mostly 1.6 to 3 times too large."}, "notes": ["The gradients are for atoms at rest. Vzz is the tensor's principal value of largest size. A coupling is the size of eQVzz/h, for the isotope's tabulated quadrupole moment Q (Stone, IAEA, INDC(NDS)-0833, 2021). A site's number counts its element's sites in the structure's order.", "Spin–orbit coupling is left out, which can move the gradients at and beside Hf. In our tests it moved some heavy elements' by next to nothing, and Bi's in Bi₂Se₃ by over half.", "The gradients are those of the magnetic state, whose order, uneven filling of the orbitals or slight distortion can give a site a gradient or an asymmetry that the structure's symmetry forbids. Where it makes a site's atoms differ, the largest is given. An NQR line leaves out the hyperfine field of that order, which would split it.", "The remaining notes are on the crystal's structure and ground state.", "r²SCAN can give a metal moments that are too large, or that the real one lacks, and can choose the wrong order.", "r²SCAN's large moments on Mn made several metals' volumes over 5% too large in our tests."], "caution": "Some of these results are doubtful; see the notes after them.", "structure": {"cell": {"a": 3.193, "c": 10.336}, "sites": [["Hf", "1a", 0, 0, 0], ["Hf", "2g", 0, 0, 0.3395], ["Mn", "2h", 0.5, 0.5, 0.1729], ["Cu", "1d", 0.5, 0.5, 0.5]], "relaxed_in": "r²SCAN", "starting_structure": "a calculated one from the Alexandria database"}, "values": {"sites": {"Hf1": {"Vzz_1e21_V_per_m2": -2.59, "asymmetry": 0.0, "isotope": "177Hf", "quadrupole_coupling_size_MHz": 211, "highest_NQR_line_MHz": 45.2}, "Hf2": {"Vzz_1e21_V_per_m2": null}, "Mn": {"Vzz_1e21_V_per_m2": -0.2, "asymmetry": 0.0, "isotope": "55Mn", "quadrupole_coupling_size_MHz": 1.59, "highest_NQR_line_MHz": 0.476}, "Cu": {"Vzz_1e21_V_per_m2": -1.24, "asymmetry": 0.0, "Vzz_axis": "along c", "isotope": "63Cu", "quadrupole_coupling_size_MHz": 6.59, "highest_NQR_line_MHz": 3.3}}}, "ground_state": {"method": "r²SCAN", "program": "dft", "energy_above_hull_meV_per_atom": 111, "magnetic_order": "ferromagnetic"}, "notes_on_the_results": {"notes": ["In 10²¹ V/m², Vzz comes out as +0.54 (asymmetry 0.00) at Hf2. That isn't given as a value, since it changes much with the k-points.", "By Löwdin's projections, Cu's d orbitals hold 9.64 electrons, and dxy + dx²−y² − (dxz + dyz)/2 − dz² is −0.01, with z along the axis of Vzz. These counts move charge from anions to cations, so they compare only between sites with like neighbours, and to about 0.03 electron. A positive imbalance makes Vzz more positive, but uneven p orbitals, which aren't counted, often outweigh it.", "At Hf1 and Mn, a coarser mesh of k-points may change the gradient by up to a quarter, or by 0.04 × 10²¹ V/m² where it is small."]}, "run_times": {"this_property": ["r²SCAN single point with electric field gradients, 2 runs (6 atoms, spin-polarised): 42 s (1,734 k-points) and 77 s (3,888 k-points) on 16 vCPUs.", "r²SCAN single point (6 atoms, 864 k-points, spin-polarised): 85 s on 4 vCPUs (AMD EPYC).", "Together these used 37 vCPU-minutes."]}}